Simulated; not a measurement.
{"molecule": "MoCp(CO)2(NO)", "what": "How dicarbonyl(cyclopentadienyl)(nitrosyl)molybdenum ionises, takes up an electron and breaks into ions, in the gas", "formula": "C7H5MoNO3", "ligands": {"Cp": "cyclopentadienyl", "CO": "carbonyl", "NO": "nitrosyl"}, "about": "Each species is calculated as one molecule in vacuum, in its lowest form found. Molecules are chosen to fill series, and some have never been made.", "series": ["The ions of MCp(CO)2(NO), in the gas", "The ions of Mo(CO)2(NO)X, in the gas", "The ions of MoCp(CO)ₙ(NO), in the gas", "Ions by the loss of Cp from MCp(CO)2(NO), in the gas", "Ions by the loss of X from Mo(CO)2(NO)X, in the gas", "Ions by the loss of Cp from MoCp(CO)ₙ(NO), in the gas", "Ions by the loss of CO from MCp(CO)2(NO), in the gas", "Ions by the loss of CO from Mo(CO)2(NO)X, in the gas", "Ions by the loss of NO from MCp(CO)2(NO), in the gas", "Ions by the loss of NO from Mo(CO)2(NO)X, in the gas", "Ions by the loss of NO from MoCp(CO)ₙ(NO), in the gas"], "method": {"program": "PySCF 2.15.1, with density fitting. Our own code converges most of its orbitals, by direct minimisation, moves the atoms, and does some of its sums in a faster order.", "structures": "Relaxed in ωB97X-D3(BJ) and def2-TZVP (def2-SVP on C and H past 12 atoms), with core potentials beyond Kr, and with diffuse s and p functions for an anion. Differences of its forces gave the harmonic vibrations. Hirshfeld's charges and spins rest on spherical, spin-restricted Hartree–Fock atoms in their ground configurations, with fractional fillings.", "search": "A neutral's shapes, conformers and spins were searched with the learned potential OrbMol-v2, and then with DFT. Each ion was relaxed in its likely spins, first in def2-SVP, from the neutral's structure, from forms that the potential proposed and, with up to 8 atoms, from stretched and bent ones. It's the lowest form that any start reached, even if its bonds changed. Other isomers weren't searched for, and may lie lower.", "energies": "Differences of single points on those structures, with all electrons and scalar relativity (X2C), in x2c-TZVPPall with diffuse s, p and d functions (on H, x2c-TZVPall with a diffuse s). Each electronic state is the lowest found in ωB97X-D3(BJ), and the other methods start from it. Open shells are unrestricted, and so is a singlet where that was found to lower it. The main method is ωB97M-V, whose VV10 term is added after convergence, and B2GP-PLYP is a double hybrid. Each species has the spin that is lowest in ωB97M-V, unless all three other functionals put another lower. PBE0, and r²SCAN more so, tend to spread a hole or an extra electron too widely, which makes such ions too stable. An anion counts only if it holds its electron, in ωB97M-V and at its own structure, since the energy of one that doesn't depends on the basis.", "shared_terms": "Every method's value includes the same spin–orbit shift, from two-component X2C with Boettger's screening, in a split-valence basis, with 30% exact and 70% non-collinear Slater exchange, whose spin part is scaled where a transition metal's spin would otherwise change. In tests that scaling itself lowered a state by up to 0.14 eV (2% of an ionisation energy), and which states had it isn't recorded. The shift can also miss much of a degenerate level's lowering, which matters most in small radicals of heavy metals. Adiabatic values and thresholds are for 0 K, with the same unscaled zero-point energies. Vertical ones have none. An affinity is positive where the anion lies below the neutral.", "neutrals_whose_search_was_refined_in_PBE0-D3(BJ)_in_dft": ["MoCp(CO)2(NO)", "Mo(CO)2(NO)", "Cp", "MoCp(CO)(NO)", "CO", "MoCp(CO)2", "NO"]}, "checks_against_measurements": ["On 24 measured vertical ionisation energies of transition metals' compounds (d⁰ and d¹⁰ halides and oxides, metallocenes and two carbonyls), ωB97M-V is off by a mean of 0.22 eV (2.3%), which passes the limit of 5% that was set beforehand, as do its trends. It had no case like this one, so this counts as unchecked.", "On 23 measured adiabatic ionisation energies of transition metals' compounds (small oxides, carbonyls, Cp compounds and three monofluorides), ωB97M-V is off by a mean of 0.22 eV (2.9%), which passes the limit of 5% that was set beforehand, as do its trends. It had no case like this one, so this counts as unchecked.", "On 36 measured adiabatic electron affinities of transition metals' compounds (mostly oxides and carbonyls, with only two halides), ωB97M-V is off by a mean of 0.20 eV (9.8%), which passes the limit of 12% that was set beforehand, as do its trends. It had no case like this one, so this counts as unchecked.", "On 14 measured vertical detachment energies (two thirds of them of metal halides' closed-shell anions), ωB97M-V is off by a mean of 0.13 eV (2.7%), but that is too few to judge. It gave no value for 1 more. Its mean signed error is -2.0%, and its largest is 0.22 eV. Its differences between related molecules are 17% off, and 5 of the 5 that are clearly not zero have the right sign. The other methods' mean errors are PBE0-D3(BJ) 11.1% on 14, r²SCAN-D4 15.0% on 14, B2GP-PLYP-D3(BJ) 5.4% on 14, CCSD(T) 1.2% on 14.", "On 16 measured thresholds of dissociative ionisation (of halomethanes, three hydrides and three carbonyls), ωB97M-V is off by a mean of 0.25 eV (2.1%), which passes the limit of 3% that was set beforehand, as do its trends. It had no case like this one, so this counts as unchecked.", "Vertical affinities and the other thresholds have no check of their own."], "check_of_the_search": "120 of these molecules, of up to 25 atoms, were drawn at random and calculated again from other starts, with twice the search. Of 63 main-group ones, 59 kept their ionisation energies and adiabatic affinity within 0.05 eV (about 0.5% of an ionisation energy), and in 1 a value changed by over 0.2 eV or only one search found the ion. Of 57 with a transition metal, 54 kept their ionisation energies and adiabatic affinity within 0.05 eV (about 0.5% of an ionisation energy), and in none a value changed by over 0.2 eV or only one search found the ion.", "check_in_a_second_code": "Psi4 1.11 repeated ωB97M-V's single points for 56 small molecules drawn at random, from its own first guess and with no search for the electronic state. Of 99 adiabatic ionisation energies and affinities, 88 agree within 0.02 eV (about 0.2% of an ionisation energy, or 1% of an affinity), and 9 differ by over 0.1 eV. In 8 of those Psi4's total energies are the higher, as they would be if it stopped in a higher state. The median difference is 0.3 meV. ", "doubts": ["Some of these results are doubtful; see the notes after them."], "ionisation": {"vertical_ionisation_energy": {"eV": {"ωB97M-V": 7.74, "PBE0-D3(BJ)": 7.83, "r²SCAN-D4": 7.85, "B2GP-PLYP-D3(BJ)": 8.52}, "agreement": "They agree on its sign, and span 0.78 eV (10% of ωB97M-V's).", "of_which_eV": {"spin–orbit": 0.0}}, "adiabatic_ionisation_energy": {"eV": {"ωB97M-V": 7.39, "PBE0-D3(BJ)": 7.59, "r²SCAN-D4": 7.68, "B2GP-PLYP-D3(BJ)": 8.36}, "agreement": "They agree on its sign, and span 0.97 eV (13% of ωB97M-V's).", "of_which_eV": {"zero-point": -0.01, "spin–orbit": 0.0}}, "the_ion's_relaxation_from_the_neutral's_structure_in_ωB97M-V_eV": -0.33, "the_orbital_that_is_emptied_in_ωB97M-V": {"percent_on": {"Mo 4d": 62, "C 2p": 19, "O 2p": 15}, "rms_radius_Å": 1.8, "without_that_electron_it_is_a": "doublet"}}, "attachment": {"vertical_electron_affinity": {"eV": {"ωB97M-V": 0.17, "PBE0-D3(BJ)": 0.28, "r²SCAN-D4": 0.3, "B2GP-PLYP-D3(BJ)": -0.23}, "agreement": "They disagree on its sign, and span 0.53 eV (312% of ωB97M-V's).", "of_which_eV": {"spin–orbit": 0.0}}, "adiabatic_electron_affinity": {"eV": {"ωB97M-V": 0.85, "PBE0-D3(BJ)": 0.92, "r²SCAN-D4": 0.97, "B2GP-PLYP-D3(BJ)": 0.26}, "agreement": "They agree on its sign, and span 0.71 eV (84% of ωB97M-V's).", "of_which_eV": {"zero-point": 0.08, "spin–orbit": 0.0}}, "anion's_vertical_detachment_energy": {"eV": {"ωB97M-V": 1.66, "PBE0-D3(BJ)": 1.66, "r²SCAN-D4": 1.56, "B2GP-PLYP-D3(BJ)": 1.05}, "agreement": "They agree on its sign, and span 0.61 eV (37% of ωB97M-V's).", "of_which_eV": {"spin–orbit": 0.0}}, "the_ion's_relaxation_from_the_neutral's_structure_in_ωB97M-V_eV": -0.6, "the_extra_electron's_orbital_in_the_relaxed_anion_in_ωB97M-V": {"percent_on": {"N 2p": 38, "O 2p": 29, "Mo 4d": 15, "C 2p": 14}, "rms_radius_Å": 2.0, "without_that_electron_it_is_a": "singlet"}}, "breaking": {"a_threshold_is": "The least energy that an electron has to bring, for two parts at rest in their lowest forms. An ion can appear later than that, since no barrier or rate of breaking is calculated, and attachment happens only at the molecule's resonances, which aren't calculated either. A negative threshold means that the step gives out energy. To break a bond into neutrals or an ion pair, an electron usually has to excite the molecule first, which can take several eV more than the energy given. Only the breaks that are listed were calculated, and another, such as one within a ligand or the loss of H2 or HX, may need less.", "breaks": [{"parts": [{"species": "Mo(CO)2(NO)", "name": "dicarbonyl(nitrosyl)molybdenum", "spins": {"Mo(CO)2(NO)": "doublet", "Mo(CO)2(NO)⁺": "singlet", "Mo(CO)2(NO)⁻": "singlet"}, "in_ωB97M-V_eV": {"adiabatic ionisation energy": 6.55, "adiabatic electron affinity": 1.57}}, {"species": "Cp", "name": "cyclopentadienyl radical", "spins": {"Cp": "doublet", "Cp⁺": "triplet", "Cp⁻": "singlet"}, "in_ωB97M-V_eV": {"adiabatic ionisation energy": 8.32, "adiabatic electron affinity": 1.78}}], "thresholds": [{"bond dissociation energy at 0 K": "MoCp(CO)2(NO) → Mo(CO)2(NO) + Cp", "eV": {"ωB97M-V": 5.12, "PBE0-D3(BJ)": 4.94, "r²SCAN-D4": 4.81, "B2GP-PLYP-D3(BJ)": 6.05}, "agreement": "They agree on its sign, and span 1.24 eV (24% of ωB97M-V's).", "of_which_eV": {"zero-point": -0.23, "spin–orbit": 0.0}}, {"dissociative ionisation": "e⁻ + MoCp(CO)2(NO) → Mo(CO)2(NO)⁺ + Cp + 2 e⁻", "eV": {"ωB97M-V": 11.67, "PBE0-D3(BJ)": 11.73, "r²SCAN-D4": 11.71, "B2GP-PLYP-D3(BJ)": 12.08}, "agreement": "They agree on its sign, and span 0.41 eV (4% of ωB97M-V's).", "of_which_eV": {"zero-point": -0.18, "spin–orbit": 0.0}, "dissociation_energy_of_MoCp(CO)2(NO)⁺_into_these_in_ωB97M-V_eV": 4.28}, {"dissociative ionisation": "e⁻ + MoCp(CO)2(NO) → Mo(CO)2(NO) + Cp⁺ + 2 e⁻", "eV": {"ωB97M-V": 13.44, "PBE0-D3(BJ)": 13.18, "r²SCAN-D4": 13.01, "B2GP-PLYP-D3(BJ)": 14.23}, "agreement": "They agree on its sign, and span 1.22 eV (9% of ωB97M-V's).", "of_which_eV": {"zero-point": -0.15, "spin–orbit": 0.0}, "dissociation_energy_of_MoCp(CO)2(NO)⁺_into_these_in_ωB97M-V_eV": 6.05}, {"dissociative attachment": "e⁻ + MoCp(CO)2(NO) → Mo(CO)2(NO)⁻ + Cp", "eV": {"ωB97M-V": 3.54, "PBE0-D3(BJ)": 3.28, "r²SCAN-D4": 3.09, "B2GP-PLYP-D3(BJ)": 3.52}, "agreement": "They agree on its sign, and span 0.45 eV (13% of ωB97M-V's).", "of_which_eV": {"zero-point": -0.26, "spin–orbit": 0.0}, "dissociation_energy_of_MoCp(CO)2(NO)⁻_into_these_in_ωB97M-V_eV": 4.39}, {"dissociative attachment": "e⁻ + MoCp(CO)2(NO) → Mo(CO)2(NO) + Cp⁻", "eV": {"ωB97M-V": 3.34, "PBE0-D3(BJ)": 3.21, "r²SCAN-D4": 3.13, "B2GP-PLYP-D3(BJ)": 4.21}, "agreement": "They agree on its sign, and span 1.08 eV (32% of ωB97M-V's).", "of_which_eV": {"zero-point": -0.23, "spin–orbit": 0.0}, "dissociation_energy_of_MoCp(CO)2(NO)⁻_into_these_in_ωB97M-V_eV": 4.19}, {"ion pair": "e⁻ + MoCp(CO)2(NO) → Mo(CO)2(NO)⁺ + Cp⁻ + e⁻", "eV": {"ωB97M-V": 9.89, "PBE0-D3(BJ)": 10.0, "r²SCAN-D4": 10.02, "B2GP-PLYP-D3(BJ)": 10.25}, "agreement": "They agree on its sign, and span 0.36 eV (4% of ωB97M-V's).", "of_which_eV": {"zero-point": -0.18, "spin–orbit": 0.0}}]}, {"parts": [{"species": "MoCp(CO)(NO)", "name": "carbonyl(cyclopentadienyl)(nitrosyl)molybdenum", "spins": {"MoCp(CO)(NO)": "singlet", "MoCp(CO)(NO)⁺": "doublet", "MoCp(CO)(NO)⁻": "doublet"}, "in_ωB97M-V_eV": {"adiabatic ionisation energy": 6.91, "adiabatic electron affinity": 1.53}}, {"species": "CO", "name": "carbon monoxide", "spins": {"CO": "singlet", "CO⁺": "doublet"}, "in_ωB97M-V_eV": {"adiabatic ionisation energy": 14.21}, "notes": ["No form of CO⁻ was found that holds its electron and lies less than 1 eV above CO, in ωB97X-D3(BJ) and without zero-point energy."]}], "thresholds": [{"bond dissociation energy at 0 K": "MoCp(CO)2(NO) → MoCp(CO)(NO) + CO", "eV": {"ωB97M-V": 2.04, "PBE0-D3(BJ)": 2.34, "r²SCAN-D4": 2.43, "B2GP-PLYP-D3(BJ)": 2.32}, "agreement": "They agree on its sign, and span 0.39 eV (19% of ωB97M-V's).", "of_which_eV": {"zero-point": -0.1, "spin–orbit": 0.0}}, {"dissociative ionisation": "e⁻ + MoCp(CO)2(NO) → MoCp(CO)(NO)⁺ + CO + 2 e⁻", "eV": {"ωB97M-V": 8.95, "PBE0-D3(BJ)": 9.33, "r²SCAN-D4": 9.47, "B2GP-PLYP-D3(BJ)": 10.22}, "agreement": "They agree on its sign, and span 1.27 eV (14% of ωB97M-V's).", "of_which_eV": {"zero-point": -0.1, "spin–orbit": 0.0}, "dissociation_energy_of_MoCp(CO)2(NO)⁺_into_these_in_ωB97M-V_eV": 1.56}, {"dissociative ionisation": "e⁻ + MoCp(CO)2(NO) → MoCp(CO)(NO) + CO⁺ + 2 e⁻", "eV": {"ωB97M-V": 16.25, "PBE0-D3(BJ)": 16.32, "r²SCAN-D4": 16.27, "B2GP-PLYP-D3(BJ)": 16.34}, "agreement": "They agree on its sign, and span 0.09 eV (1% of ωB97M-V's).", "of_which_eV": {"zero-point": -0.1, "spin–orbit": 0.0}, "dissociation_energy_of_MoCp(CO)2(NO)⁺_into_these_in_ωB97M-V_eV": 8.86}, {"dissociative attachment": "e⁻ + MoCp(CO)2(NO) → MoCp(CO)(NO)⁻ + CO", "eV": {"ωB97M-V": 0.51, "PBE0-D3(BJ)": 0.79, "r²SCAN-D4": 0.87, "B2GP-PLYP-D3(BJ)": 1.28}, "agreement": "They agree on its sign, and span 0.77 eV (151% of ωB97M-V's).", "of_which_eV": {"zero-point": -0.17, "spin–orbit": 0.0}, "dissociation_energy_of_MoCp(CO)2(NO)⁻_into_these_in_ωB97M-V_eV": 1.36}, {"ion pair": "e⁻ + MoCp(CO)2(NO) → MoCp(CO)(NO)⁻ + CO⁺ + e⁻", "eV": {"ωB97M-V": 14.72, "PBE0-D3(BJ)": 14.76, "r²SCAN-D4": 14.71, "B2GP-PLYP-D3(BJ)": 15.3}, "agreement": "They agree on its sign, and span 0.59 eV (4% of ωB97M-V's).", "of_which_eV": {"zero-point": -0.17, "spin–orbit": 0.0}}]}, {"parts": [{"species": "MoCp(CO)2", "name": "dicarbonyl(cyclopentadienyl)molybdenum", "spins": {"MoCp(CO)2": "doublet", "MoCp(CO)2⁺": "triplet", "MoCp(CO)2⁻": "singlet"}, "in_ωB97M-V_eV": {"adiabatic ionisation energy": 6.78, "adiabatic electron affinity": 1.45}}, {"species": "NO", "name": "nitric oxide", "spins": {"NO": "doublet", "NO⁺": "singlet", "NO⁻": "triplet"}, "in_ωB97M-V_eV": {"adiabatic ionisation energy": 9.35, "adiabatic electron affinity": 0.11}}], "thresholds": [{"bond dissociation energy at 0 K": "MoCp(CO)2(NO) → MoCp(CO)2 + NO", "eV": {"ωB97M-V": 3.09, "PBE0-D3(BJ)": 3.45, "r²SCAN-D4": 3.78, "B2GP-PLYP-D3(BJ)": 4.01}, "agreement": "They agree on its sign, and span 0.92 eV (30% of ωB97M-V's).", "of_which_eV": {"zero-point": -0.12, "spin–orbit": -0.01}}, {"dissociative ionisation": "e⁻ + MoCp(CO)2(NO) → MoCp(CO)2⁺ + NO + 2 e⁻", "eV": {"ωB97M-V": 9.87, "PBE0-D3(BJ)": 10.37, "r²SCAN-D4": 10.8, "B2GP-PLYP-D3(BJ)": 11.05}, "agreement": "They agree on its sign, and span 1.18 eV (12% of ωB97M-V's).", "of_which_eV": {"zero-point": -0.12, "spin–orbit": -0.01}, "dissociation_energy_of_MoCp(CO)2(NO)⁺_into_these_in_ωB97M-V_eV": 2.48}, {"dissociative ionisation": "e⁻ + MoCp(CO)2(NO) → MoCp(CO)2 + NO⁺ + 2 e⁻", "eV": {"ωB97M-V": 12.43, "PBE0-D3(BJ)": 13.02, "r²SCAN-D4": 13.37, "B2GP-PLYP-D3(BJ)": 13.35}, "agreement": "They agree on its sign, and span 0.94 eV (8% of ωB97M-V's).", "of_which_eV": {"zero-point": -0.09, "spin–orbit": 0.0}, "dissociation_energy_of_MoCp(CO)2(NO)⁺_into_these_in_ωB97M-V_eV": 5.04}, {"dissociative attachment": "e⁻ + MoCp(CO)2(NO) → MoCp(CO)2⁻ + NO", "eV": {"ωB97M-V": 1.63, "PBE0-D3(BJ)": 1.87, "r²SCAN-D4": 2.14, "B2GP-PLYP-D3(BJ)": 2.15}, "agreement": "They agree on its sign, and span 0.52 eV (32% of ωB97M-V's).", "of_which_eV": {"zero-point": -0.11, "spin–orbit": -0.01}, "dissociation_energy_of_MoCp(CO)2(NO)⁻_into_these_in_ωB97M-V_eV": 2.48}, {"dissociative attachment": "e⁻ + MoCp(CO)2(NO) → MoCp(CO)2 + NO⁻", "eV": {"ωB97M-V": 2.98, "PBE0-D3(BJ)": 3.25, "r²SCAN-D4": 3.49, "B2GP-PLYP-D3(BJ)": 3.95}, "agreement": "They agree on its sign, and span 0.97 eV (33% of ωB97M-V's).", "of_which_eV": {"zero-point": -0.15, "spin–orbit": 0.0}, "dissociation_energy_of_MoCp(CO)2(NO)⁻_into_these_in_ωB97M-V_eV": 3.83}, {"ion pair": "e⁻ + MoCp(CO)2(NO) → MoCp(CO)2⁺ + NO⁻ + e⁻", "eV": {"ωB97M-V": 9.76, "PBE0-D3(BJ)": 10.17, "r²SCAN-D4": 10.5, "B2GP-PLYP-D3(BJ)": 10.99}, "agreement": "They agree on its sign, and span 1.23 eV (13% of ωB97M-V's).", "of_which_eV": {"zero-point": -0.16, "spin–orbit": 0.0}}]}], "notes": ["In ωB97M-V the lowest dissociative ionisation here is e⁻ + MoCp(CO)2(NO) → MoCp(CO)(NO)⁺ + CO + 2 e⁻, at 8.95 eV. It's the lowest in the other methods too.", "In ωB97M-V the lowest dissociative attachment here is e⁻ + MoCp(CO)2(NO) → MoCp(CO)(NO)⁻ + CO, at 0.51 eV. It's the lowest in the other methods too."]}, "structures": [{"species": "MoCp(CO)2(NO)", "spin": "singlet", "in_ωB97X-D3(BJ)": {"parts": [{"part": "Mo", "count": 1, "Hirshfeld_charge_e": 0.36}, {"part": "Cp", "count": 1, "distances_Å": {"Mo–C": [2.329, 2.348, 2.349, 2.384, 2.385]}, "Hirshfeld_charge_e": -0.02}, {"part": "CO", "count": 2, "distances_Å": {"Mo–C": 1.993}, "Hirshfeld_charge_e": -0.07}, {"part": "NO", "count": 1, "distances_Å": {"Mo–N": 1.787}, "Hirshfeld_charge_e": -0.19}], "angles_degrees": {"C–Mo–C": [90], "C–Mo–Cp": [122], "C–Mo–N": [91], "Cp–Mo–N": [131]}, "zero_point_energy_eV": 3.015, "atoms_Å": "Mo 0.000 0.000 0.000; C -2.299 0.372 -0.032; C -1.952 -0.202 -1.290; C -1.116 0.734 -1.975; C -0.945 1.866 -1.145; C -1.672 1.649 0.067; H -2.939 -0.084 0.722; H -2.295 -1.160 -1.679; H -0.681 0.596 -2.965; H -0.355 2.751 -1.385; H -1.764 2.351 0.895; C 1.222 -1.196 -1.023; O 1.897 -1.900 -1.625; C 1.573 1.057 0.618; O 2.456 1.686 0.989; N 0.109 -1.060 1.434; O 0.129 -1.746 2.375"}}, {"species": "MoCp(CO)2(NO)⁺", "spin": "doublet", "⟨S²⟩_in_ωB97M-V": 0.8, "spins_relaxed": ["doublet", "quartet"], "starts_relaxed": {"by the learned potential": 34, "by DFT": 3}, "in_ωB97X-D3(BJ)": {"parts": [{"part": "Mo", "count": 1, "Hirshfeld_charge_e": 0.49, "Hirshfeld_spin": 0.85}, {"part": "Cp", "count": 1, "distances_Å": {"Mo–C": [2.306, 2.308, 2.33, 2.337, 2.355]}, "Hirshfeld_charge_e": 0.26, "Hirshfeld_spin": 0.09}, {"part": "CO", "count": 2, "distances_Å": {"Mo–C": 2.111}, "Hirshfeld_charge_e": 0.14, "Hirshfeld_spin": 0.14}, {"part": "NO", "count": 1, "distances_Å": {"Mo–N": 1.804}, "Hirshfeld_charge_e": -0.02, "Hirshfeld_spin": -0.21}], "angles_degrees": {"C–Mo–C": [97], "C–Mo–Cp": [122], "C–Mo–N": [91, 92], "Cp–Mo–N": [125]}, "zero_point_energy_eV": 3.001, "atoms_Å": "Mo 0.000 0.000 0.000; C -2.304 0.052 -0.129; C -1.825 -0.340 -1.409; C -1.074 0.746 -1.959; C -1.089 1.805 -1.008; C -1.844 1.379 0.127; H -2.927 -0.549 0.535; H -2.018 -1.296 -1.898; H -0.600 0.770 -2.941; H -0.622 2.783 -1.134; H -2.067 1.975 1.013; C 1.045 -1.662 -0.778; O 1.577 -2.564 -1.193; C 1.680 1.211 0.389; O 2.559 1.878 0.616; N 0.055 -0.663 1.677; O -0.022 -1.057 2.746"}}, {"species": "MoCp(CO)2(NO)⁻", "spin": "doublet", "⟨S²⟩_in_ωB97M-V": 0.8, "spins_relaxed": ["doublet", "quartet"], "starts_relaxed": {"by the learned potential": 30, "by DFT": 4}, "in_ωB97X-D3(BJ)": {"parts": [{"part": "Mo", "count": 1, "Hirshfeld_charge_e": 0.32, "Hirshfeld_spin": -0.05}, {"part": "Cp", "count": 1, "distances_Å": {"Mo–C": [2.387, 2.388, 2.394, 2.425, 2.425]}, "Hirshfeld_charge_e": -0.34, "Hirshfeld_spin": 0.04}, {"part": "CO", "count": 2, "distances_Å": {"Mo–C": 1.929}, "Hirshfeld_charge_e": -0.29, "Hirshfeld_spin": 0.04}, {"part": "NO", "count": 1, "distances_Å": {"Mo–N": 1.891}, "Hirshfeld_charge_e": -0.39, "Hirshfeld_spin": 0.93}], "angles_degrees": {"C–Mo–C": [80], "C–Mo–Cp": [126], "C–Mo–N": [95], "Cp–Mo–N": [122]}, "zero_point_energy_eV": 2.933, "atoms_Å": "Mo 0.000 0.000 0.000; C 2.298 -0.517 -0.384; C 2.266 0.224 0.832; C 1.800 1.534 0.534; C 1.545 1.601 -0.865; C 1.881 0.341 -1.442; H 2.610 -1.557 -0.489; H 2.517 -0.159 1.822; H 1.631 2.335 1.254; H 1.178 2.473 -1.406; H 1.811 0.076 -2.496; C -1.536 0.563 -1.022; O -2.459 0.877 -1.672; C -0.722 -1.721 -0.491; O -1.164 -2.751 -0.828; N -0.865 0.082 1.679; O -1.718 -0.027 2.515"}}], "notes_on_the_results": {"doubts": ["ωB97M-V lies 0.59 eV outside the other functionals' range for e⁻ + MoCp(CO)2(NO) → MoCp(CO)2 + NO⁺ + 2 e⁻ (and over 0.3 eV for 4 more thresholds), so the main value is unsure. In smaller compounds of transition metals where it did so, CCSD(T) usually lay towards the others.", "The double hybrid lies 0.93 eV outside the other functionals' range for MoCp(CO)2(NO) → Mo(CO)2(NO) + Cp (and over 0.6 eV for the vertical ionisation energy, the adiabatic ionisation energy and 3 more thresholds). Either side may be wrong, as where one determinant describes a species badly.", "In the reference determinant of B2GP-PLYP-D3(BJ), MoCp(CO)2(NO)⁺ is a mixture of spins (⟨S²⟩ is 1.31, against 0.75 for a pure doublet), which makes B2GP-PLYP-D3(BJ) less sure.", "In the reference determinant of B2GP-PLYP-D3(BJ), MoCp(CO)2(NO)⁻ is a mixture of spins (⟨S²⟩ is 1.10, against 0.75 for a pure doublet), which makes B2GP-PLYP-D3(BJ) less sure.", "In the reference determinant of B2GP-PLYP-D3(BJ), Mo(CO)2(NO) is a mixture of spins (⟨S²⟩ is 1.24, against 0.75 for a pure doublet), which makes B2GP-PLYP-D3(BJ) less sure.", "In the reference determinant of B2GP-PLYP-D3(BJ), MoCp(CO)(NO)⁺ is a mixture of spins (⟨S²⟩ is 1.54, against 0.75 for a pure doublet), which makes B2GP-PLYP-D3(BJ) less sure.", "In the reference determinant of B2GP-PLYP-D3(BJ), MoCp(CO)(NO)⁻ is a mixture of spins (⟨S²⟩ is 1.13, against 0.75 for a pure doublet), which makes B2GP-PLYP-D3(BJ) less sure.", "The singlet of MoCp(CO)2⁺ lies too close to its triplet to be sure of its spin.", "In the reference determinant of B2GP-PLYP-D3(BJ), MoCp(CO)2(NO)⁺ at the neutral's structure is a mixture of spins (⟨S²⟩ is 1.22, against 0.75 for a pure doublet), which makes B2GP-PLYP-D3(BJ) less sure."]}, "run_times": ["ωB97X-D3(BJ) relaxations of a neutral species, with its vibrations, and its single points in four functionals and with spin–orbit coupling, and its ions at that structure, its Hartree–Fock orbitals and its dipole in small fields, in PySCF (17 atoms): 1,728 s on 16 vCPUs (AMD EPYC).", "search over the ions' shapes, conformers and spins, with the learned potential OrbMol-v2, 5 runs (7 to 17 atoms): 28 to 195 s each on 4 vCPUs (AMD EPYC, Intel Xeon).", "ωB97X-D3(BJ) relaxations of a cation, with its vibrations, and its single points in four functionals and with spin–orbit coupling, in PySCF (17 atoms): 1,874 s on 16 vCPUs (Intel Xeon).", "ωB97X-D3(BJ) relaxations of an anion, with its vibrations, and its single points in four functionals and with spin–orbit coupling, in PySCF (17 atoms): 3,051 s on 16 vCPUs (AMD EPYC).", "ωB97X-D3(BJ) relaxations of a neutral species, with its vibrations, and its single points in four functionals and with spin–orbit coupling, and its ions at that structure, its Hartree–Fock orbitals and its dipole in small fields, in PySCF, 3 runs (7 to 15 atoms): 1,422 to 3,582 s each on 8 vCPUs (AMD EPYC).", "ωB97X-D3(BJ) relaxations of a cation, with its vibrations, and its single points in four functionals and with spin–orbit coupling, in PySCF, 3 runs (7 to 15 atoms): 1,123 to 2,762 s each on 8 vCPUs (AMD EPYC, Intel Xeon).", "ωB97X-D3(BJ) relaxations of an anion, with its vibrations, and its single points in four functionals and with spin–orbit coupling, in PySCF, 3 runs (7 to 15 atoms): 1,946 to 4,175 s each on 8 vCPUs (AMD EPYC, Intel Xeon).", "ωB97X-D3(BJ) relaxations of a neutral species, with its vibrations, and its single points in four functionals and with spin–orbit coupling, and its ions at that structure, its Hartree–Fock orbitals and its dipole in small fields, in PySCF, 3 runs (2 to 10 atoms): 21 to 519 s each on 4 vCPUs (AMD EPYC).", "ωB97X-D3(BJ) relaxations of a cation, with its vibrations, and its single points in four functionals and with spin–orbit coupling, in PySCF, 3 runs (2 to 10 atoms): 20 to 537 s each on 4 vCPUs (AMD EPYC).", "ωB97X-D3(BJ) relaxations of an anion, with its vibrations, and its single points in four functionals and with spin–orbit coupling, in PySCF, 2 runs (2 to 10 atoms): 55 to 441 s each on 4 vCPUs (AMD EPYC).", "ωB97X-D3(BJ) relaxations of an anion, in PySCF (2 atoms): 14 s on 4 vCPUs (AMD EPYC)."]}